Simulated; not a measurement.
{"formula": "Rb2Tl2GeO4", "space_group": "P2_1/m", "property": "effective masses", "method": {"name": "r²SCAN+rVV10 without spin–orbit coupling or phonons, as the bare bands' conductivity masses, averaged over each edge's carriers at 300 K", "program": "The DFT code and BoltzTraP2 26.3.1", "known_error": "In our tests against HSE06 with spin–orbit coupling, r²SCAN's mean masses were 8% off for the electrons of 12 semiconductors and 13% off for the holes of nine, which were mostly too light."}, "notes": ["The layers lie in the ab plane.", "A carrier's mass is the harmonic mean over directions.", "The distance to the next band is the least at one k-point, among the states within 0.1 eV of the edge.", "Spin–orbit coupling on its heavy atoms can change the masses markedly.", "Coordinates of k are in the reciprocal axes of the conventional cell.", "The remaining notes are on the crystal's structure and ground state.", "The gap in r²SCAN+rVV10 is typically 20 to 30% too narrow, by our tests."], "structure": {"cell": {"a": 5.704, "b": 5.862, "c": 10.97, "beta": 98.52}, "sites": [["Rb", "2e", 0.1965, 0.25, 0.2967], ["Rb", "2e", 0.7655, 0.25, 0.492], ["Tl", "2e", 0.5856, 0.25, 0.089], ["Tl", "2e", 0.9823, 0.25, 0.8973], ["Ge", "2e", 0.3468, 0.25, 0.7027], ["O", "2e", 0.2728, 0.25, 0.5431], ["O", "2e", 0.6578, 0.25, 0.7392], ["O", "4f", 0.2097, 0.0143, 0.7684]], "relaxed_in": "r²SCAN+rVV10", "starting_structure": "a calculated one from the Open Quantum Materials Database"}, "values": {"electron_mass_mₑ": 0.86, "electron_masses_by_direction_mₑ": {"at 2° from a": 0.5, "along b": 0.72, "at 2° from the normal to the ab plane": 9.0}, "electron_mass_within_layers_mₑ": 0.59, "electron_density_of_states_mass_mₑ": 1.7, "effective_density_of_conduction_states_at_300_K_per_cm3": 5.7e+19, "conduction_bottom_at": "near k = (0, 0.08, 0)", "distance_to_the_next_conduction_band_eV": 0.0, "hole_mass_mₑ": 2.0, "hole_masses_by_direction_mₑ": {"at 2° from c": 1.4, "along b": 2.3, "at 2° from the normal to the bc plane": 2.7}, "hole_mass_within_layers_mₑ": 2.4, "hole_density_of_states_mass_mₑ": 3.4, "effective_density_of_valence_states_at_300_K_per_cm3": 1.6e+20, "valence_top_at": "near k = (0, 0.22, 0)", "distance_to_the_next_valence_band_eV": 0.33}, "ground_state": {"method": "r²SCAN+rVV10", "program": "dft", "energy_above_hull_meV_per_atom": 0, "magnetic_order": "none"}, "notes_on_the_results": {"notes": ["The remaining notes are on the crystal's structure and ground state.", "The crystal's relaxation began in space group P-1 with 18 atoms in the primitive cell, and ended within 0.03 Å of the higher symmetry of space group P2_1/m."]}, "run_times": {"this_property": ["r²SCAN+rVV10 single point with band energies, 6 runs (18 atoms, 32 k-points): from 9 s (bands at 74 k-points) to 37 s (bands at 320 k-points) on 16 vCPUs, summing to 1.9 min.", "BoltzTraP2, band interpolation and Boltzmann transport (18 atoms, 4 bands, 568 irreducible k-points): 7 s on 4 vCPUs (AMD EPYC).", "Together these used 32 vCPU-minutes."]}}